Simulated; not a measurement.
{"formula": "C12H12BiBr3N2", "space_group": "P-1", "property": "electric field gradients and quadrupole couplings", "method": {"name": "r²SCAN+rVV10", "program": "dft", "known_error": "In our tests on 74 crystals, 83 quadrupole couplings of various elements lay typically 10% from the measured ones, and within 25% four times in five, though small ones can be far off."}, "notes": ["The gradients are for atoms at rest. Vzz is the tensor's principal value of largest size. A coupling is the size of eQVzz/h, for the isotope's tabulated quadrupole moment Q (Stone, IAEA, INDC(NDS)-0833, 2021, and for Bi arXiv:2503.19488). A site's number counts its element's sites in the structure's order. The gradients are calculated with harder PAW data than usual, which can change the gradients at elements other than Bi by about a tenth.", "Spin–orbit coupling is left out, which can move the gradients at and beside Bi. In our tests it moved some heavy elements' by next to nothing, and Bi's in Bi₂Se₃ by over half.", "Our tests had no ²H, and no ¹⁴N in a molecule. Where water or a CH₃, NH₃ or NH₄ group turns, a measured coupling is an average, and can be far smaller.", "The remaining notes are on the crystal's structure and ground state.", "Without spin–orbit coupling, the gap in r²SCAN+rVV10 of a compound of Pb, Bi or Po can be far wider than the real one, as it is in PbTe and Bi₂Te₃.", "With spin–orbit coupling a gap in r²SCAN+rVV10 is usually too narrow, so it needn't be nearer the real one than the gap without."], "caution": "Some of these results are doubtful; see the notes after them.", "values": {"sites": {"N1": {"Vzz_1e21_V_per_m2": -5.96, "asymmetry": 0.11, "isotope": "14N", "quadrupole_coupling_size_MHz": 2.94, "highest_NQR_line_MHz": 2.29}, "N2": {"Vzz_1e21_V_per_m2": -6.12, "asymmetry": 0.13, "isotope": "14N", "quadrupole_coupling_size_MHz": 3.02, "highest_NQR_line_MHz": 2.36}, "H1": {"Vzz_1e21_V_per_m2": 2.71, "asymmetry": 0.09, "isotope": "2H", "quadrupole_coupling_size_MHz": 0.187, "highest_NQR_line_MHz": 0.145}, "H2": {"Vzz_1e21_V_per_m2": 2.66, "asymmetry": 0.08, "isotope": "2H", "quadrupole_coupling_size_MHz": 0.184, "highest_NQR_line_MHz": 0.141}, "H3": {"Vzz_1e21_V_per_m2": 2.73, "asymmetry": 0.07, "isotope": "2H", "quadrupole_coupling_size_MHz": 0.189, "highest_NQR_line_MHz": 0.145}, "H4": {"Vzz_1e21_V_per_m2": 2.68, "asymmetry": 0.09, "isotope": "2H", "quadrupole_coupling_size_MHz": 0.185, "highest_NQR_line_MHz": 0.143}, "H5": {"Vzz_1e21_V_per_m2": 2.59, "asymmetry": 0.02, "isotope": "2H", "quadrupole_coupling_size_MHz": 0.179, "highest_NQR_line_MHz": 0.135}, "H6": {"Vzz_1e21_V_per_m2": 2.69, "asymmetry": 0.06, "isotope": "2H", "quadrupole_coupling_size_MHz": 0.186, "highest_NQR_line_MHz": 0.142}, "H7": {"Vzz_1e21_V_per_m2": 2.74, "asymmetry": 0.08, "isotope": "2H", "quadrupole_coupling_size_MHz": 0.189, "highest_NQR_line_MHz": 0.146}, "H8": {"Vzz_1e21_V_per_m2": 2.64, "asymmetry": 0.04, "isotope": "2H", "quadrupole_coupling_size_MHz": 0.182, "highest_NQR_line_MHz": 0.138}, "H9": {"Vzz_1e21_V_per_m2": 2.69, "asymmetry": 0.09, "isotope": "2H", "quadrupole_coupling_size_MHz": 0.186, "highest_NQR_line_MHz": 0.144}, "H10": {"Vzz_1e21_V_per_m2": 2.63, "asymmetry": 0.03, "isotope": "2H", "quadrupole_coupling_size_MHz": 0.182, "highest_NQR_line_MHz": 0.138}, "H11": {"Vzz_1e21_V_per_m2": 2.68, "asymmetry": 0.07, "isotope": "2H", "quadrupole_coupling_size_MHz": 0.185, "highest_NQR_line_MHz": 0.142}, "H12": {"Vzz_1e21_V_per_m2": 2.6, "asymmetry": 0.03, "isotope": "2H", "quadrupole_coupling_size_MHz": 0.18, "highest_NQR_line_MHz": 0.136}, "C1": {"Vzz_1e21_V_per_m2": 3.57, "asymmetry": 0.66}, "C2": {"Vzz_1e21_V_per_m2": 3.42, "asymmetry": 0.06}, "C3": {"Vzz_1e21_V_per_m2": 3.83, "asymmetry": 0.67}, "C4": {"Vzz_1e21_V_per_m2": 3.86, "asymmetry": 0.68}, "C5": {"Vzz_1e21_V_per_m2": 4.63, "asymmetry": 0.17}, "C6": {"Vzz_1e21_V_per_m2": 3.59, "asymmetry": 0.03}, "C7": {"Vzz_1e21_V_per_m2": 3.72, "asymmetry": 0.03}, "C8": {"Vzz_1e21_V_per_m2": 3.72, "asymmetry": 0.67}, "C9": {"Vzz_1e21_V_per_m2": -1.2, "asymmetry": 0.8}, "C10": {"Vzz_1e21_V_per_m2": -1.02, "asymmetry": 0.84}, "C11": {"Vzz_1e21_V_per_m2": 4.75, "asymmetry": 0.14}, "C12": {"Vzz_1e21_V_per_m2": 3.52, "asymmetry": 0.04}, "Bi": {"Vzz_1e21_V_per_m2": 21.5, "asymmetry": 0.25, "Vzz_axis": "towards a neighbouring N", "isotope": "209Bi", "quadrupole_coupling_size_MHz": 219, "highest_NQR_line_MHz": 36.4}, "Br1": {"Vzz_1e21_V_per_m2": 31.3, "asymmetry": 0.06, "isotope": "79Br", "quadrupole_coupling_size_MHz": 233, "highest_NQR_line_MHz": 117}, "Br2": {"Vzz_1e21_V_per_m2": -11.4, "asymmetry": 0.15, "isotope": "79Br", "quadrupole_coupling_size_MHz": 85.4, "highest_NQR_line_MHz": 42.9}, "Br3": {"Vzz_1e21_V_per_m2": 31.7, "asymmetry": 0.01, "isotope": "79Br", "quadrupole_coupling_size_MHz": 237, "highest_NQR_line_MHz": 118}}}, "structure": {"cell": {"a": 8.874, "b": 9.494, "c": 10.401, "alpha": 69.46, "beta": 69.43, "gamma": 78.55}, "sites": [["N", "2i", 0.1137, 0.1395, 0.2051], ["N", "2i", 0.2567, 0.2337, 0.7401], ["H", "2i", 0.0208, 0.6746, 0.888], ["H", "2i", 0.1097, 0.4191, 0.6636], ["H", "2i", 0.1582, 0.5108, 0.0894], ["H", "2i", 0.2568, 0.9672, 0.3038], ["H", "2i", 0.2866, 0.5034, 0.367], ["H", "2i", 0.2942, 0.6061, 0.6233], ["H", "2i", 0.3835, 0.7652, 0.2214], ["H", "2i", 0.4135, 0.5539, 0.1022], ["H", "2i", 0.4173, 0.062, 0.8149], ["H", "2i", 0.4318, 0.348, 0.3986], ["H", "2i", 0.4485, 0.1361, 0.2862], ["H", "2i", 0.4425, 0.6021, 0.8661], ["C", "2i", 0.0857, 0.2886, 0.1478], ["C", "2i", 0.1857, 0.3907, 0.1353], ["C", "2i", 0.2226, 0.3828, 0.6891], ["C", "2i", 0.242, 0.088, 0.2531], ["C", "2i", 0.3208, 0.338, 0.1837], ["C", "2i", 0.3267, 0.4864, 0.6659], ["C", "2i", 0.3476, 0.1828, 0.2437], ["C", "2i", 0.3956, 0.1834, 0.7718], ["C", "2i", 0.4106, 0.4585, 0.3237], ["C", "2i", 0.4325, 0.4421, 0.1757], ["C", "2i", 0.4731, 0.4354, 0.6957], ["C", "2i", 0.5055, 0.2798, 0.7516], ["Bi", "2i", 0.0721, 0.046, 0.7658], ["Br", "2i", 0.029, 0.7432, 0.4505], ["Br", "2i", 0.1912, 0.83, 0.0123], ["Br", "2i", 0.3086, 0.9058, 0.5939]], "relaxed_in": "r²SCAN+rVV10", "starting_structure": "a measured one from the Crystallography Open Database"}, "ground_state": {"method": "r²SCAN+rVV10", "program": "dft", "energy_above_hull_meV_per_atom": 172, "magnetic_order": "none"}, "notes_on_the_results": {"notes": ["By Löwdin's projections, Bi's p orbital along the axis of Vzz holds 0.60 electrons, and the two across it 0.67 each on average. These counts move charge from anions to cations, so they compare only between sites with like neighbours, and to about 0.03 electron. In our tests an imbalance of under 0.2 electron followed the gradient poorly.", "Where the asymmetry is near 1, Vzz's sign and axis say little."]}, "run_times": {"this_property": ["r²SCAN+rVV10 single point with electric field gradients (60 atoms, 60 k-points, 800 eV cutoff): 76 s on 16 vCPUs (AMD EPYC).", "r²SCAN+rVV10 single point (60 atoms, 60 k-points): 48 s on 16 vCPUs (AMD EPYC).", "Together these used 33 vCPU-minutes."]}}